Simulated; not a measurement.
{"formula": "IrBr2F2", "space_group": "Cmmm", "property": "band gap", "method": {"name": "HSE06, without phonons or spin–orbit coupling", "program": "dft", "known_error": "In our tests HSE06 left no gap in two magnets that are measured to have one of about 1 eV or more."}, "notes": ["The calculation keeps the crystal's symmetry, so it could miss a gap that needs orbitals or charges to order, or atoms to pair.", "Spin–orbit coupling, which is left out, can open a gap in a partly filled 4d or 5d shell.", "An atomic sphere holds only a third to three quarters of a 4d or 5d ion's spin.", "The remaining notes are on the crystal's structure and ground state.", "Without a U, r²SCAN+rVV10 can turn an insulating oxide or halide with moments into a metal.", "r²SCAN+rVV10 can give a metal moments that are too large, or that the real one lacks, and can choose the wrong order."], "caution": "The crystal's structure or ground state is in some doubt; see the notes after the results.", "values": {"band_gap_eV": 0.0, "sizes_of_the_largest_moments_within_atomic_spheres_μB": {"Ir": 0.41}}, "structure": {"cell": {"a": 7.002, "b": 6.989, "c": 3.637}, "sites": [["Ir", "2a", 0, 0, 0], ["Br", "4h", 0.2353, 0, 0.5], ["F", "4i", 0, 0.2782, 0]], "relaxed_in": "r²SCAN+rVV10", "starting_structure": "a calculated one, made by putting other elements into a structure from the Materials Project or the Crystallography Open Database and relaxing it with the learned potential PET-OMat"}, "ground_state": {"method": "r²SCAN+rVV10", "program": "dft", "energy_above_hull_meV_per_atom": 0, "band_gap_eV": 0.0, "band_gap_with_spin_orbit_eV": 0.0, "magnetic_order": "antiferromagnetic", "kind_of_order_is_decided_in_this_method": false}, "notes_on_the_results": {"notes": ["The remaining notes are on the crystal's structure and ground state.", "The magnetic order is undecided, since the lowest states are too close to rank with confidence.", "Spin–orbit coupling takes the ground state's density of states at the Fermi level from 0.39 to 0.63 per eV per atom. So large a change may come from a sharp peak, and is then unreliable.", "Spin–orbit coupling takes the ground state's largest spin moment from 0.23 to 0.07 μB."]}, "run_times": {"this_property": ["HSE06 single point with band energies, 2 runs (10 atoms, 96 k-points, bands at 8 k-points, spin-polarised): 66 to 79 s each on 16 vCPUs (Intel Xeon).", "PBEsol+U single point, 2 runs (10 atoms, 18 k-points, spin-polarised): 5 to 7 s each on 4 vCPUs (Intel Xeon).", "PBEsol+U search for the lowest filling of the orbitals (10 atoms, 18 k-points, spin-polarised, light settings): 29 s on 4 vCPUs (Intel Xeon).", "Together these used 41 vCPU-minutes."]}}